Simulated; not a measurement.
{"material": "amorphous Al₇₃Si₂₇ oxide", "family": "silicate glasses and oxynitrides", "design": {"base": "Al", "second": "Si", "second_percent": 27, "third": null, "third_percent": 0, "fourth": null, "fourth_percent": 0, "nitrogen": 0}, "nominal_atomic_percent": {"Al": 27.7, "O": 62.05, "Si": 10.25}, "method": "One cell of this glass, which learned potentials quenched from the melt and DFT then relaxed. One cell's values scatter about the glass's. Springs kept the hot anions from pairing. So fast a quench leaves more disorder than a real glass has, and the composition may really crystallise or unmix. VASP then calculated the cells in r²SCAN+rVV10 at one k-point, without spin. A cell counts as relaxed if no force is over 0.15 eV/Å. A learned potential proposes how the ions follow a strain or a field, and directions in which it slides are pinned. That can leave one cell's modulus a fifth too high. The moduli are Voigt's averages, an upper bound. Neighbours are counted within 1.32 times the cation's usual distance to its three nearest anions, and their means are over the cations. The mean bond length averages each kind of bond's median. The formation energy is from the elements' crystals and molecules, whose runs had their own cutoff and k-meshes, with no correction. The electrons' responses are plain r²SCAN's. The spectrum is of independent electrons on a finer mesh, with the empty bands raised by HSE06's shift. Tauc's line is fitted where α is 30,000 to 200,000 per cm, and no gap is given where it ends well below the cells' lowest transitions. The index is at 633 nm, from ε∞ in a finite field, with that spectrum's dispersion.", "check_against_measurements": {"summary": "Against measurements on dense films and bulk glasses of oxides and oxynitrides, this method's mean error, and its root-mean-square error in a change, were: density 1% low and 5% (45 cases); Young's modulus 18% low and 21% (29 cases); index 1% high and 3% (34 cases); dielectric constant κ 3% low and 37% (76 cases); Tauc gap 13% low and 23% (31 cases, and 1 with no value). Over amorphous materials of all sorts, they were 1% high and 2% for 50 bond lengths, and 1% high and 13% for 53 coordination numbers. No formation energy or thermal conductivity was compared.", "properties": {"density": {"bar": "met", "least_change_taken_as_resolved": "12%"}, "Young's modulus": {"bar": "missed, with an error in a change of 21% (23% among films), against a bar of 11% and 64% for predicting no change", "least_change_taken_as_resolved": "26%"}, "refractive index": {"bar": "missed, with an error in a change of 4.1% among films, against a bar of 3.5% and 19% for predicting no change", "least_change_taken_as_resolved": "7%"}, "dielectric constant κ": {"bar": "missed, with an error in a change of 37% (45% among films), against a bar of 15% and 90% for predicting no change", "least_change_taken_as_resolved": "57%"}, "Tauc gap": {"bar": "missed, with an error in a change of 23%, against a bar of 9% and 39% for predicting no change", "least_change_taken_as_resolved": "26%"}, "mean bond length": {"bar": "missed, with an error in a change of 2.7% among films, against a bar of 2% and 22% for predicting no change", "least_change_taken_as_resolved": "4%"}, "mean coordination number": {"bar": "missed, with an error in a change of 13% (15% among films), against a bar of 10% and 69% for predicting no change", "least_change_taken_as_resolved": "17%"}}}, "atoms_in_the_cell": {"Al": 28, "O": 62, "Si": 10}, "density_g_per_cm3": 3.085, "youngs_modulus_gpa": 143.91, "mean_coordination": 4.553, "mean_bond_length_angstrom": 1.777, "formation_energy_ev_per_atom": -3.133, "static_dielectric_constant": 7.743, "refractive_index": 1.65, "tauc_gap_ev": 5.912, "bulk_modulus_gpa": 115.395, "shear_modulus_gpa": 55.686, "electronic_dielectric_constant": 2.688, "hse06_gap_between_levels_at_gamma_ev": 5.952, "failures": [], "structure_from_the_learned_potential": {"cubic_cell_side_angstrom": 10.334, "positions_angstrom": {"Al": [[7.636, 4.344, 9.21], [9.65, 5.851, 7.915], [6.56, 9.862, 8.033], [5.05, 5.885, 5.228], [10.024, 0.222, 4.566], [2.5, 2.952, 7.53], [5.04, 8.524, 0.094], [4.822, 4.902, 8.33], [9.695, 9.29, 8.565], [6.288, 2.391, 1.518], [1.624, 7.018, 1.398], [10.016, 3.267, 5.82], [7.618, 0.217, 10.271], [5.057, 2.864, 4.34], [1.063, 0.603, 7.229], [4.371, 10.261, 2.655], [4.237, 7.978, 7.298], [1.568, 4.301, 10.329], [9.125, 5.947, 0.738], [7.542, 7.831, 6.559], [9.703, 8.979, 1.516], [3.522, 4.344, 1.982], [8.22, 2.286, 3.954], [2.514, 9.44, 9.897], [7.73, 6.886, 3.402], [5.707, 2.173, 8.405], [1.099, 8.213, 6.682], [7.163, 4.447, 6.271]], "O": [[2.738, 0.081, 3.31], [2.721, 1.226, 6.984], [9.078, 9.475, 10.261], [10.084, 7.607, 7.762], [5.297, 2.339, 10.183], [9.146, 3.641, 8.386], [4.195, 3.219, 8.07], [10.184, 5.045, 6.26], [4.512, 1.376, 5.042], [5.252, 4.492, 1.712], [9.928, 0.815, 8.277], [3.039, 0.84, 9.872], [4.015, 8.605, 8.977], [8.195, 9.208, 7.555], [10.161, 7.225, 1.304], [7.187, 1.135, 8.788], [6.071, 5.244, 9.695], [5.255, 0.7, 7.413], [1.239, 9.585, 1.005], [0.527, 9.849, 5.945], [9.139, 6.001, 3.895], [2.457, 7.217, 7.41], [1.325, 9.48, 8.34], [8.246, 3.336, 5.463], [6.586, 3.756, 7.853], [7.547, 6.013, 1.631], [0.729, 7.315, 5.235], [1.118, 4.85, 4.114], [5.214, 7.065, 0.997], [4.552, 1.588, 1.945], [2.561, 3.994, 6.14], [3.454, 6.018, 4.609], [7.316, 0.981, 1.414], [2.079, 7.569, 10.103], [0.892, 5.568, 8.991], [0.629, 2.446, 7.041], [9.781, 2.029, 0.031], [2.217, 5.381, 1.38], [2.114, 7.888, 2.771], [5.81, 9.694, 3.462], [5.959, 8.45, 7.062], [9.096, 2.852, 2.587], [6.445, 9.297, 9.772], [8.09, 8.592, 2.482], [2.888, 3.163, 0.812], [5.611, 4.177, 5.419], [6.258, 6.431, 4.165], [8.215, 0.436, 4.205], [8.593, 5.877, 9.408], [3.608, 9.274, 6.194], [3.498, 3.67, 3.643], [10.102, 1.941, 4.672], [4.868, 6.174, 7.021], [7.861, 6.044, 6.818], [7.655, 3.508, 0.502], [0.138, 9.683, 3.099], [1.409, 3.021, 9.085], [3.989, 9.415, 1.147], [10.141, 4.437, 0.81], [3.342, 5.41, 9.205], [6.511, 2.625, 3.349], [7.793, 8.334, 4.857]], "Si": [[9.173, 3.096, 1.057], [6.025, 5.72, 0.948], [10.174, 2.395, 8.753], [0.091, 5.936, 4.832], [2.223, 6.519, 8.859], [2.622, 4.664, 4.715], [3.827, 1.856, 0.449], [1.733, 9.43, 2.589], [4.038, 0.489, 6.299], [7.352, 9.456, 3.714]]}}, "structure_relaxed_by_dft": {"cubic_cell_side_angstrom": 10.296, "positions_angstrom": {"Al": [[7.606, 4.337, 9.18], [9.614, 5.819, 7.89], [6.543, 9.826, 7.997], [5.016, 5.871, 5.196], [9.981, 0.214, 4.552], [2.49, 2.943, 7.513], [5.014, 8.503, 0.104], [4.806, 4.879, 8.299], [9.667, 9.25, 8.522], [6.274, 2.393, 1.514], [1.625, 6.998, 1.41], [9.995, 3.257, 5.79], [7.603, 0.219, 10.232], [5.043, 2.856, 4.312], [1.065, 0.599, 7.197], [4.345, 10.24, 2.664], [4.221, 7.946, 7.271], [1.569, 4.289, 10.295], [9.095, 5.926, 0.742], [7.518, 7.795, 6.538], [9.66, 8.944, 1.506], [3.505, 4.325, 1.983], [8.198, 2.275, 3.945], [2.497, 9.413, 9.856], [7.691, 6.857, 3.379], [5.692, 2.162, 8.377], [1.104, 8.178, 6.646], [7.136, 4.424, 6.249]], "O": [[2.713, 0.113, 3.313], [2.715, 1.226, 6.944], [9.048, 9.434, 10.214], [10.054, 7.574, 7.73], [5.29, 2.324, 10.148], [9.108, 3.644, 8.354], [4.179, 3.198, 8.049], [10.145, 5.03, 6.24], [4.513, 1.363, 5.007], [5.235, 4.46, 1.709], [9.886, 0.806, 8.234], [3.026, 0.844, 9.813], [3.998, 8.576, 8.946], [8.169, 9.174, 7.518], [10.13, 7.199, 1.307], [7.175, 1.134, 8.751], [6.042, 5.233, 9.659], [5.241, 0.695, 7.382], [1.228, 9.566, 0.997], [0.531, 9.802, 5.918], [9.101, 5.975, 3.861], [2.451, 7.187, 7.38], [1.327, 9.444, 8.307], [8.224, 3.317, 5.447], [6.555, 3.746, 7.827], [7.516, 5.991, 1.625], [0.738, 7.285, 5.198], [1.093, 4.795, 4.098], [5.174, 7.045, 1.01], [4.537, 1.593, 1.948], [2.553, 3.996, 6.137], [3.421, 5.996, 4.569], [7.297, 0.973, 1.417], [2.067, 7.547, 10.074], [0.885, 5.544, 8.962], [0.632, 2.439, 7.021], [9.74, 2.006, 0.023], [2.212, 5.365, 1.386], [2.123, 7.877, 2.772], [5.772, 9.654, 3.464], [5.936, 8.417, 7.033], [9.085, 2.832, 2.585], [6.423, 9.265, 9.739], [8.051, 8.556, 2.463], [2.873, 3.152, 0.81], [5.583, 4.164, 5.397], [6.213, 6.409, 4.122], [8.178, 0.436, 4.204], [8.558, 5.866, 9.38], [3.591, 9.231, 6.156], [3.48, 3.639, 3.637], [10.086, 1.926, 4.657], [4.84, 6.149, 6.991], [7.826, 6.018, 6.793], [7.626, 3.495, 0.506], [0.12, 9.642, 3.085], [1.406, 3.011, 9.058], [3.962, 9.401, 1.148], [10.109, 4.419, 0.804], [3.33, 5.38, 9.18], [6.503, 2.626, 3.336], [7.762, 8.29, 4.835]], "Si": [[9.147, 3.075, 1.057], [5.994, 5.703, 0.953], [10.134, 2.386, 8.71], [0.085, 5.91, 4.806], [2.215, 6.495, 8.83], [2.603, 4.635, 4.698], [3.814, 1.848, 0.444], [1.721, 9.416, 2.582], [4.026, 0.484, 6.265], [7.317, 9.421, 3.701]]}}, "run_times": ["melt and quench on the learned potential PET-MAD-S 1.6 (with VASP's single points, to correct its pressure), 6 runs (100 to 103 atoms): 4,038 to 7,303 s each on 4 vCPUs (AMD EPYC, Intel Xeon).", "r²SCAN+rVV10 relaxation in VASP, 6 runs (100 to 103 atoms): 165 to 391 s each on 16 vCPUs (AMD EPYC, Intel Xeon).", "r²SCAN response to a field in VASP, 4 runs (100 to 103 atoms): 762 to 1,053 s each on 16 vCPUs (AMD EPYC).", "r²SCAN response to a field in VASP (again, by damped steps, as the Born charges had missed their sum rule) (100 atoms): 676 s on 16 vCPUs (Intel Xeon).", "r²SCAN+rVV10 force constants in VASP, 4 runs (100 to 103 atoms): 346 to 678 s each on 16 vCPUs (AMD EPYC, Intel Xeon).", "r²SCAN+rVV10 elastic constants in VASP, 6 runs (100 to 103 atoms): 517 to 899 s each on 16 vCPUs (AMD EPYC, Intel Xeon).", "HSE06 levels in VASP, 4 runs (100 to 103 atoms): 101 to 207 s each on 16 vCPUs (AMD EPYC, Intel Xeon).", "r²SCAN optical spectrum in VASP, 4 runs (100 to 103 atoms): 263 to 502 s each on 16 vCPUs (AMD EPYC, Intel Xeon)."]}